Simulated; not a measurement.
{"formula": "Mn4GaAlC2", "space_group": "P-6m2", "property": "optical response and colour of a metal", "method": {"name": "r²SCAN", "program": "dft", "known_error": "In our tests on 21 metals, its reflectance near 633 nm missed the measured one by 4 percentage points in the median, but by 19 to 28 in copper, TiN and AuAl₂, and in an earlier test by 38 in VN."}, "notes": ["The spectrum is that of independent particles, without local fields or spin–orbit coupling. The free electrons' damping isn't calculated, but taken as 0.1 eV. The transitions between bands are smeared by 0.1 eV, and their lifetimes, which would smooth peaks and dips, are left out.", "A reflectance is a flat surface's at normal incidence, and the colour is that of its mirror reflection in daylight. They and ε are means over polarisations. The film is free-standing and has that mean ε, and the sunlight is AM1.5G. The sphere is far smaller than the wavelength, and a value for a range is a mean over photon energy. The dip is the lowest clear local minimum from 390 to 750 nm, and its place is only rough.", "These are the figures of the magnetic order that is given, and can change much with that order. The plasma energy and colour can be far off if the moments are false.", "The lowest plasmon is taken as the first energy at which ε₁ rises through zero with an ε₂ under 2, or under 5 if that zero is sharp. The strongest peak of energy loss can lie far higher. Over 8 eV ε₁ often grazes zero, so the plasmon can be many eV wide, and another zero could have counted. Its energy hasn't been tested against measurement.", "The remaining notes are on the crystal's structure and ground state.", "r²SCAN can give a metal moments that are too large, or that the real one lacks, and can choose the wrong order."], "structure": {"cell": {"a": 2.866, "c": 12.692}, "sites": [["Mn", "2g", 0, 0, 0.3338], ["Mn", "2h", "1/3", "2/3", 0.1632], ["Ga", "1a", 0, 0, 0], ["Al", "1d", "1/3", "2/3", 0.5], ["C", "2i", "2/3", "1/3", 0.2488]], "relaxed_in": "r²SCAN", "starting_structure": "a calculated one, made by putting other elements into a structure from the Materials Project or the Crystallography Open Database and relaxing it with the learned potential PET-OMat"}, "values": {"unscreened_plasma_energy_of_free_electrons_eV": 2.63, "least_unscreened_plasma_energy_over_polarisations_eV": 2.02, "polarisation_of_plasmon_and_onset": "across c", "lowest_plasmon_eV": 13.37, "interband_onset_eV": null, "reflectance_percent": {"450 nm": 46, "550 nm": 57, "633 nm": 53, "650 nm": 52}, "permittivity_at_633_nm": {"ε1": 11, "ε2": 25}, "dip_in_reflectance": {"wavelength_nm": 690, "reflectance_percent": 51}, "interband_ε2": {"0.5 eV": 37, "0.75 eV": 28, "1 eV": 28, "1.25 eV": 30, "1.5 eV": 25, "2 eV": 25, "3 eV": 16, "5 eV": 14}, "colour_CIELAB": {"L*": 79, "a*": -4, "b*": 8, "C*": 8}, "sunlight_absorbed_by_an_opaque_piece_percent": 47, "daylight_through_a_10_nm_film_percent": 19, "width_of_hyperbolic_range_eV": 0.0, "absorption_of_a_small_sphere_in_water_um2_per_um3": {"400 to 700 nm": 12, "700 to 1350 nm": 4.3}, "mean_interband_ε2_from_800_to_2500_nm": 29}, "ground_state": {"method": "r²SCAN", "program": "dft", "energy_above_hull_meV_per_atom": 4, "magnetic_order": "antiferromagnetic"}, "notes_on_the_results": {"notes": ["The free electrons' plasma energy is 2.63 eV (2.9 across c and 2.0 along c). The plasmon is given for light polarised across c, where the crystal conducts best. That polarisation's ε₁ first rises through zero at 0.48 eV, but with an ε₂ of 32 that is too damped to count as a plasmon. The lowest zero that is sharp, or has little loss, is the plasmon at 13.37 eV.", "Up to 8 eV, the mean ε₂ of the transitions between bands has a local peak of 27 at 2.1 eV. For light polarised across c, the ε₂ of the transitions between bands is already over 1 at 0.3 eV, the lowest energy that is looked at, so no onset is given. A clear window, in which it stays under 1 just above the plasmon, is looked for only where the plasmon lies under 5 eV.", "At 633 nm, depending on the polarisation, it reflects 54% across c and 51% along c, a contrast of 3 points.", "The absorption of a small sphere of it in water has no strong, clear peak between 0.5 and 5 eV, but rises to 38 μm² per μm³ by 5 eV. The sphere's plasmon needs ε₁ near −3.5 and a small ε₂.", "From 4.16 eV to 4.64 eV, ε₁ is negative for one polarisation and positive for another, and that is the widest of several such stretches. But to count as hyperbolic it has to be larger in size than ε₂ in both, and no such range is 0.05 eV wide. Within that stretch it comes nearest at 4.42 eV, where ε is −2.9 + 13i across c and 3.5 + 16i along c."]}, "run_times": {"this_property": ["r²SCAN single point with independent-particle optics (8 atoms, 1,156 k-points, 51 empty bands, k·p interpolation between the k-points, spin-polarised): 20 min on 16 vCPUs (AMD EPYC)."]}}